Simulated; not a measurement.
{"step": "SiF3CH3* → CH3* + SiF3*", "face": "Ru(0001)", "about": "Part of a network of reactions for the thermal atomic layer deposition of Ru on itself. The slab was cut from the crystal at rev-vdW-DF2's lattice (a = 2.711, c = 4.276 Å), and is 6.4 Å thick, with its lowest 50% of atoms held. In rev-vdW-DF2's tests of this slab with Cl, CO and an adatom, a finer k-mesh than the energies' moved an energy of adsorption by up to 0.01 eV (0.5%), a wider cell (where the site was the same) by 0.01 eV (0.6%), and more held layers by 0.07 eV (3.3%), where the percentages are of those energies' mean size.", "method": "Plane-wave PAW DFT in our DFT code. rev-vdW-DF2 made the structures and vibrations, from starts that learned potentials proposed, and r²SCAN+rVV10, optB88-vdW and RPBE are single points on those structures. optB88-vdW is close kin to rev-vdW-DF2, so their agreement shows little, and RPBE has no dispersion, so it binds large fragments too weakly. A star marks what is adsorbed. Each fragment is alone in its cell on a clean face, where a film that grows is crowded and rough. Energies are electronic, with no zero-point energy unless they say so. The slab is Ru64, with its lowest 32 atoms held, in a cell of 1.02 nm² by 25 Å, with a dipole correction. Its k-mesh is 2×2 shifted for structures and 3×3 shifted for energies, which are extrapolated from a Gaussian smearing of 0.2 eV. Each energy had a search for lower electronic states. rev-vdW-DF2's also tested for a magnet, and the other methods have spin only where it found one. Wavenumbers are with the slab held still, so by the reduced mass the stretch of a bond to one of its atoms is too low, by up to about half where that atom is much the lighter. Reactants and products are each at their lowest found, and apart, from runs that aren't among those timed here. For a metal complex that any cycle doses, a whole silane, H2, O2, O3 and N2O, that is only among the forms in which it lands from the gas. Free molecules and solids were relaxed in rev-vdW-DF2 too, in cells and meshes of their own, and each method has one cutoff for them and the slab. Atoms count as bonded within 1.22 times the sum of their covalent radii plus 0.1 Å, and hollows of different stacking aren't told apart.", "search": "The learned potential PET-MAD began 18 scans and 40 guesses with the bonds half made, and refined the lowest, which it also tried at 24 other places. Another learned potential climbed from 32 copies of the lowest tops. DFT tried 4 of the lowest paths, and a lower one may exist. Moves between sites and conformers are taken to be faster than the step. One calculator jumped between all these structures, which is the likely cause of any warning on its trajectory's energy.", "known_errors": ["Against 15 barriers of small molecules on Ru, Rh, Ir and NiAl, derived from measurements (three are those of functionals that match molecular beams, one of them RPBE), the mean absolute error was 0.41 eV (46% of the mean size) in rev-vdW-DF2, 0.50 (55%) in r²SCAN+rVV10, 0.35 (39%) in optB88-vdW and 0.16 (18%) in RPBE. On average rev-vdW-DF2 put the 7 from the gas 0.56 eV (77%) too low, the 5 splittings on the surface 0.29 eV (31%) too low and the 3 recombinations 0.28 eV (22%) too high. In rev-vdW-DF2, 29 differences between them of over 0.2 eV (0.87 on average) were 58% off, and 86% had the right sign. So rev-vdW-DF2 missed our pass mark (0.2 eV and 25%, with differences under 50% off and 85% right in sign). RPBE met it. Trends between faces are barely tested. No measured case had a halogen, a precursor or a large ligand, or was on Mo or a silicide.", "A random 162 steps were searched again on PET-MAD alone, about three times as hard and from another seed. In rev-vdW-DF2 its top was over 0.1 eV lower (about 14% of a typical barrier) in 24, and that much higher in 11. Only 10 of the lower ones were converged saddles that lead to the products, and those were at most 0.5 eV lower.", "As a test of the program alone, VASP made r²SCAN+rVV10 single points on the same structures for 1099 steps of smaller fragments without spin. Its barriers differed from our DFT code's by a mean 0.004 eV (0.6% of their mean size), and by at most 0.03."], "outcome": "The top is a saddle that was converged on DFT's forces, with a negative curvature along its mode. DFT relaxations from its two sides gave the structures before and after it. Those could stop at 0.05 eV/Å, so either may be a shelf and no true minimum.", "top_above_the_reactants_eV": {"rev-vdW-DF2": 0.77, "r²SCAN+rVV10": 0.56, "optB88-vdW": 0.89, "RPBE": 1.37, "range": "0.81 eV, 90% of their mean size (0.33 eV without RPBE)"}, "top_above_the_free_molecule_eV": {"rev-vdW-DF2": 0.47, "r²SCAN+rVV10": 0.12, "optB88-vdW": 0.49, "RPBE": 1.57, "range": "1.45 eV, 219% of their mean size (0.37 eV without RPBE)", "signs": "agree"}, "reaction_energy_eV": {"rev-vdW-DF2": -0.82, "r²SCAN+rVV10": -1.03, "optB88-vdW": -0.61, "RPBE": -0.16, "range": "0.87 eV, 133% of their mean size (0.42 eV without RPBE)", "signs": "agree"}, "rates": {"about": "By transition-state theory, at kT/h over the highest in free energy of the top and the two sides, with no tunnelling, diffusion or count of equivalent paths. Where two fragments meet, a constant is per site, and is to be multiplied by both coverages. The adsorbate's atoms vibrate harmonically on a rigid slab, with imaginary modes and those under 50 cm⁻¹ raised to that, which understates the entropy of what is loosely bound.", "°C": [200, 300, 400], "forward": {"rev-vdW-DF2_zero_point_change_to_the_top_eV": -0.06, "rev-vdW-DF2_prefactor_over_the_top_at_300_°C_per_s": "6.7e+10", "log10_rate_constant_per_s": {"rev-vdW-DF2": [3.3, 4.6, 5.6], "r²SCAN+rVV10": [5.5, 6.4, 7.1], "optB88-vdW": [2.1, 3.6, 4.7], "RPBE": [-3.1, -0.7, 1.0], "range": [8.6, 7.1, 6.1], "range_without_RPBE": [3.4, 2.8, 2.4]}}, "backward": {"rev-vdW-DF2_zero_point_change_to_the_top_eV": 0.04, "rev-vdW-DF2_prefactor_over_the_top_at_300_°C_per_s": "2.5e+12", "log10_rate_constant_per_s": {"rev-vdW-DF2": [-4.9, -1.9, 0.2], "r²SCAN+rVV10": [-5.0, -2.0, 0.2], "optB88-vdW": [-4.0, -1.1, 0.9], "RPBE": [-4.4, -1.5, 0.6], "range": [1.0, 0.9, 0.7], "range_without_RPBE": [1.0, 0.9, 0.7]}}, "from_the_gas": {"about": "Of an ideal gas that is trapped at every collision, and then either leaves or takes this step, on 15 sites a nm².", "collisions_per_site_and_s_at_10_Pa": [8100.0, 7300.0, 6800.0], "log10_chance_per_collision": {"rev-vdW-DF2": [-9.3, -8.4, -7.7], "r²SCAN+rVV10": [-5.6, -5.3, -5.1], "optB88-vdW": [-9.6, -8.6, -7.9], "RPBE": [-21.0, -18.1, -15.9], "range": [15.4, 12.8, 10.8], "range_without_RPBE": [4.0, 3.3, 2.8]}}}, "in_rev-vdW-DF2": {"apart": {"SiF3CH3*": "no bond to the slab", "CH3*": "C to 3 Ru", "SiF3*": "Si to 3 Ru"}, "along_the_path": {"before": {"eV_against_the_top_on_the_structures_mesh": -0.79, "parting_C1–Si5_Å": 1.83, "bonded": "no bond to the slab"}, "top": {"eV_against_the_top_on_the_structures_mesh": 0.0, "parting_C1–Si5_Å": 2.0, "bonded": "C to 1 Ru; Si to 2 Ru; F to 1 Ru"}, "after": {"eV_against_the_top_on_the_structures_mesh": -1.04, "parting_C1–Si5_Å": 2.75, "bonded": "C to 2 Ru; H to 1 Ru; Si to 2 Ru; F to 1 Ru"}}, "at_the_top": {"bonds_to_the_slab_Å": {"C1–Ru(s)": [2.4], "Si5–Ru(s)": [2.49, 3.03], "F6–Ru(s)": [2.28]}, "own_bonds_Å": {"C1–H2": 1.1, "C1–H3": 1.13, "C1–H4": 1.1, "C1–Si5": 2.0, "Si5–F6": 1.67, "Si5–F7": 1.62, "Si5–F8": 1.65}, "bader_charge_e": -0.26, "bader_charges_e": {"C1": -0.65, "H2": 0.07, "H3": 0.02, "H4": 0.07, "Si5": 2.75, "F6": -0.84, "F7": -0.84, "F8": -0.85}, "work_function_eV": {"clean": 5.3, "with_it": 5.34}, "d_band_centre_of_the_bonded_atoms_when_clean_eV": -1.46, "largest_move_of_a_slab_atom_Å": 0.22, "wavenumbers_cm-1": "150i 52 78 80 97 172 193 241 278 342 378 419 463 552 690 707 750 808 1161 1306 1362 2572 2959 3037", "structure_Å": "C1 0.00 0.00 2.46; H2 -0.50 0.82 2.99; H3 -0.74 -0.40 1.72; H4 0.18 -0.85 3.14; Si5 1.85 0.74 2.43; F6 3.43 0.20 2.27; F7 1.89 0.56 4.04; F8 1.99 2.38 2.41; Ru(s) 0.84 0.20 0.22; Ru(s) 3.56 0.19 -0.01"}}, "notes": ["SiF3CH3* is taken as it lands from the gas, with no full bond from its Si to the slab. A form with one may be much lower, and may be the one in which it lands on another face.", "In RPBE the reactant lies above the free molecule at this structure, so that method's rates here mean little."], "run_times": ["a search for a fragment's poses with the learned potential PET-MAD (72 atoms): 574 s on 16 vCPUs (Intel Xeon).", "a search for a step's saddles with the learned potential PET-MAD (72 atoms): 1,947 s on 16 vCPUs (Intel Xeon).", "rev-vdW-DF2 search for a saddle and its ends in our DFT code, with the learned potential PET-MAD choosing the steps, 2 runs (72 atoms): 443 to 1,467 s each on 16 vCPUs (AMD EPYC).", "rev-vdW-DF2 relaxation of a slab in our DFT code (64 atoms): 29 s on 16 vCPUs (AMD EPYC).", "rev-vdW-DF2 single point on a slab in our DFT code, with a search for lower electronic states, 3 runs (64 to 72 atoms): 18 to 319 s each on 16 vCPUs (AMD EPYC).", "r²SCAN+rVV10 single point on a slab in our DFT code, with a search for lower electronic states, 2 runs (64 to 72 atoms): 115 to 166 s each on 16 vCPUs (AMD EPYC).", "optB88-vdW single point on a slab in our DFT code, with a search for lower electronic states, 2 runs (64 to 72 atoms): 35 to 209 s each on 16 vCPUs (AMD EPYC, Intel Xeon).", "RPBE single point on a slab in our DFT code, with a search for lower electronic states, 2 runs (64 to 72 atoms): 31 to 54 s each on 16 vCPUs (AMD EPYC).", "searches for saddles and their ends with a learned potential, and not DFT (72 atoms): 31 s on one shared H100.", "rev-vdW-DF2 force constants of an adsorbate by finite differences in our DFT code, 2 runs (72 atoms): 453 to 594 s each on 16 vCPUs (AMD EPYC, Intel Xeon)."]}